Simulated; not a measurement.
{"formula": "C6H5Cu2N5", "space_group": "P2_1/c", "property": "relaxed structure and formation energy", "method": {"name": "r²SCAN+rVV10", "program": "dft", "known_error": "On molecular and organic crystals with hydrogen in our tests, none with a Hubbard U, it put 14 formation energies 0.1 eV per atom below their measured enthalpies, and made volumes 5% too small, on average. Its competing phases and elements may have used any of our builds. Put on one zero, their energies agreed within 0.13 meV per atom in nine of ten, but about one magnetic run in fifty ended in another state."}, "notes": ["The hull is built from a list of measured and predicted phases of these elements, in the same method. Most of those were relaxed by a learned potential and then loosely by DFT, which in a few left the potential's cell as it was.", "In our tests the cohesive energies of 22 transition metals missed by 0.4 eV per atom on average, and a compound carries its elements' errors in proportion.", "The formation energy leaves out zero-point energy, which matters with so much hydrogen, and in our tests those of compounds rich in N–H bonds lay 0.06 to 0.19 eV per atom below their measured enthalpies.", "An organic compound can lie far above the hull and still keep, since its bonds change only over high barriers.", "The groups are judged by their atoms' distances, and leave out bonds to metals.", "A label such as Cu1 counts that element's sites, in the structure's order.", "The formation energy is relative to fcc Cu, graphite, N₂ molecules and H₂ molecules.", "Our list of phases has no other structure of this formula, so none was compared.", "The gap in r²SCAN+rVV10 is typically 20 to 30% too narrow, by our tests."], "structure": {"cell": {"a": 7.113, "b": 14.735, "c": 7.484, "beta": 92.36}, "sites": [["Cu", "4e", 0.0194, 0.0655, 0.0911], ["Cu", "4e", 0.4738, 0.0586, 0.6077], ["C", "4e", 0.0729, 0.7432, 0.9536], ["C", "4e", 0.1616, 0.0416, 0.8727], ["C", "4e", 0.1812, 0.6637, 0.935], ["C", "4e", 0.3242, 0.6731, 0.3616], ["C", "4e", 0.3388, 0.0466, 0.372], ["C", "4e", 0.4298, 0.7493, 0.8457], ["N", "4e", 0.1051, 0.239, 0.4923], ["N", "4e", 0.1456, 0.6749, 0.4137], ["N", "4e", 0.2089, 0.068, 0.2793], ["N", "4e", 0.2876, 0.0591, 0.7822], ["N", "4e", 0.3568, 0.6671, 0.8827], ["H", "4e", 0.1224, 0.5977, 0.9645], ["H", "4e", 0.1507, 0.1802, 0.4384], ["H", "4e", 0.1654, 0.2025, 0.9527], ["H", "4e", 0.382, 0.607, 0.3317], ["H", "4e", 0.4262, 0.2484, 0.1958]], "relaxed_in": "r²SCAN+rVV10", "before_relaxation": {"source": "a measured one from the Crystallography Open Database", "space_group": "P2_1/c", "cell": {"a": 6.999, "b": 14.952, "c": 8.042, "beta": 91.87}, "sites": [["Cu", "4e", 0.0297, 0.0654, 0.0858], ["Cu", "4e", 0.4619, 0.0591, 0.5982], ["C", "4e", 0.0742, 0.7441, 0.9619], ["C", "4e", 0.168, 0.044, 0.8748], ["C", "4e", 0.1867, 0.6664, 0.9485], ["C", "4e", 0.3219, 0.6742, 0.3599], ["C", "4e", 0.3302, 0.0477, 0.3743], ["C", "4e", 0.4307, 0.7495, 0.8481], ["N", "4e", 0.1041, 0.2401, 0.4786], ["N", "4e", 0.1416, 0.6759, 0.4153], ["N", "4e", 0.2124, 0.065, 0.2752], ["N", "4e", 0.282, 0.0572, 0.7775], ["N", "4e", 0.3621, 0.6686, 0.8927], ["H", "4e", 0.1347, 0.6106, 0.9807], ["H", "4e", 0.1514, 0.1885, 0.4473], ["H", "4e", 0.1728, 0.2108, 0.9712], ["H", "4e", 0.3752, 0.6186, 0.3281], ["H", "4e", 0.4435, 0.2463, 0.1922]]}}, "values": {"formation_energy_eV_per_atom": 0.059, "energy_above_hull_meV_per_atom": 219, "cohesive_energy_eV_per_atom": 4.95, "band_gap_eV": 1.8, "gap_is_direct": true, "least_direct_gap_eV": 1.8, "density_g_per_cm3": 2.32, "volume_Å3_per_atom": 10.88, "magnetic_order": "none", "covalent_groups_of_non_metals_per_formula_unit": {"C4H5N3": 1, "CN": 2}, "dimensions_of_bonding": 3, "is_polar": false, "nearest_neighbours_Å": {"N–H": 1.01, "C–H": 1.08, "C–N": 1.17, "Cu–N": 1.9}, "neighbours": {"Cu1 and Cu2": "2 N at 1.90 to 2.00 Å, 2 C at 1.98 to 2.06 Å and 1 Cu at 2.37 to 2.40 Å [CuN₂C₂ tetrahedron, angles 102 to 117°]", "C1": "2 N at 1.35 Å and 1 C at 1.41 Å", "C2 and C5": "1 N at 1.17 Å and 2 Cu at 1.98 to 2.06 Å", "C3, C4 and C6": "1 H at 1.08 to 1.09 Å, 1 N at 1.32 to 1.35 Å and 1 C at 1.38 to 1.41 Å (N–C–C 121 to 122°)", "N1": "2 H at 1.01 Å (118° apart) and 1 C at 1.35 Å", "N2 and N5": "2 C at 1.32 to 1.35 Å (117 to 118° apart) and 1 Cu at 1.99 to 2.00 Å", "N3 and N4": "1 C at 1.17 Å and 1 Cu at 1.90 to 1.91 Å (C–N–Cu 161 to 165°)", "H1, H4 and H5": "1 C at 1.08 to 1.09 Å", "H2": "1 N at 1.01 Å, facing 1 N at 2.09 Å (N–H···N 168°)", "H3": "1 N at 1.01 Å, facing 1 N at 2.63 Å (N–H···N 168°)"}, "lowest_mixture_of_other_formulas": [{"formula": "C3H6N6", "space_group": "P2_1/c", "share_of_atoms": 0.694, "formation_energy_eV_per_atom": -0.23}, {"formula": "C", "share_of_atoms": 0.194}, {"formula": "Cu", "share_of_atoms": 0.111}], "energy_above_that_mixture_meV_per_atom": 219}, "measured": ["Measured at 100 K: a = 6.999 Å, b = 14.952 Å, c = 8.042 Å and β = 91.87° (Tronic et al., Inorganic Chemistry, 2007; COD 4339496). The relaxed volume is 6.8% smaller. In the measured cell, the relaxed fractional coordinates put every atom but H within 0.13 Å of its measured place, and every H within 0.25 Å. A measured place of H is often rough, above all where it was found with X-rays, which hardly see H and put it too near the atom that it is bonded to.", "Measured: volume 11.68 Å³/atom (100 K, diffraction)."], "notes_on_the_results": {"notes": ["DFT reaches this structure both by itself and after a learned potential has taken the relaxation's first steps. No distortion of lower symmetry was looked for, except any that an order of spins or orbitals brings, so the crystal may be unstable against one.", "Its volume ends 7% smaller and its cell's c ends 7% shorter than in the measured structure from which it began.", "The relaxed crystal is itself among the listed phases, and the Materials Project or the COD lists a sample in its space group.", "No moments survive from a start with parallel spins.", "The band gap is direct, at a point near k = (0.29, 0, 0.33). Here k is in the reciprocal axes of the conventional cell."]}, "run_times": {"relaxation_and_ground_state": ["The learned potential PET-MAD, first guess at the structure, which DFT may not use (72 atoms): 24 s on 4 vCPUs (Intel Xeon).", "r²SCAN+rVV10 single point, 3 runs (72 atoms): from 17 s (12 k-points, spin-polarised) to 22 s (48 k-points) on 16 vCPUs (AMD EPYC), summing to 58 s.", "r²SCAN+rVV10 relaxation, 4 runs (72 atoms): from 12 s (8 k-points, 2 steps) to 38 s (8 k-points, 11 steps) on 16 vCPUs (AMD EPYC), summing to 97 s.", "r²SCAN+rVV10 single point with band energies, 3 runs (72 atoms, 12 k-points): from 19 s (bands at 29 k-points) to 27 s (bands at 40 k-points) on 16 vCPUs (AMD EPYC), summing to 72 s.", "Together these used 62 vCPU-minutes."]}}